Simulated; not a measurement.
{"formula": "C12H22CaO14", "space_group": "C2", "property": "band gap under pressure", "method": {"name": "r²SCAN+rVV10, from cells of slightly less and more volume with the shape and atoms relaxed, at 0 K", "program": "dft", "known_error": "In our tests of r²SCAN on nine mostly stiff crystals without moments, the gap's dE/d ln V was on average 1.0 eV from the measured one and its dE/dP 7 meV per GPa, though a soft crystal's error per GPa can be many times that."}, "notes": ["Its molecules, chains or layers are only weakly bound to one another, so the modulus, and any slope per GPa, is rough.", "The remaining notes are on the crystal's structure and ground state.", "The gap in r²SCAN+rVV10 is typically 20 to 30% too narrow, by our tests."], "caution": "Some of these results are doubtful; see the notes after them.", "values": {"gap_slope_with_pressure_meV_per_GPa": -9.6, "gap_slope_with_log_volume_eV": 0.24, "least_direct_gap_slope_with_log_volume_eV": -0.05, "hydrostatic_bulk_modulus_GPa": 25.0}, "structure": {"cell": {"a": 15.56, "b": 5.747, "c": 8.988, "beta": 100.54}, "sites": [["Ca", "2a", 0, 0.0054, 0], ["H", "4c", 0.0144, 0.8849, 0.3705], ["H", "4c", 0.0817, 0.5431, 0.0877], ["H", "4c", 0.12, 0.743, 0.8236], ["H", "4c", 0.1151, 0.5696, 0.3626], ["H", "4c", 0.1289, 0.1958, 0.2562], ["H", "4c", 0.1209, 0.9739, 0.4608], ["H", "4c", 0.1163, 0.0625, 0.6648], ["H", "4c", 0.1882, 0.4134, 0.6168], ["H", "4c", 0.2116, 0.9058, 0.1873], ["H", "4c", 0.2242, 0.5286, 0.0865], ["H", "4c", 0.2491, 0.3587, 0.389], ["C", "4c", 0.0801, 0.9279, 0.3529], ["C", "4c", 0.118, 0.7177, 0.2863], ["C", "4c", 0.1201, 0.3129, 0.8392], ["C", "4c", 0.1472, 0.0753, 0.7844], ["C", "4c", 0.2122, 0.7623, 0.2681], ["C", "4c", 0.2467, 0.051, 0.7941], ["O", "4c", 0.064, 0.6771, 0.1435], ["O", "4c", 0.0716, 0.1215, 0.252], ["O", "4c", 0.0956, 0.3185, 0.9651], ["O", "4c", 0.1156, 0.9, 0.8698], ["O", "4c", 0.1248, 0.4842, 0.7541], ["O", "4c", 0.2354, 0.3399, 0.2788], ["O", "4c", 0.2382, 0.3301, 0.5885]], "relaxed_in": "r²SCAN+rVV10", "starting_structure": "a measured one from the Crystallography Open Database"}, "ground_state": {"method": "r²SCAN+rVV10", "program": "dft", "energy_above_hull_meV_per_atom": 182, "band_gap_eV": 5.3, "magnetic_order": "none"}, "notes_on_the_results": {"notes": ["With 2% less and more volume (steps of 0.02 in ln V), and the shape and atoms relaxed, the pressure changes by +0.53 and −0.47 GPa, which is a bulk modulus of 25.0 GPa. Each 1% of volume changes a by 0.30%, b by 0.31% and c by 0.30%, and the angles too.", "The r²SCAN+rVV10 gap changes by −5 meV when squeezed and by +4 meV when stretched, so dE/d ln V is 0.24 eV and dE/dP is −9.6 meV per GPa.", "The least direct gap changes by +1 meV when squeezed and by −1 meV when stretched, so its dE/d ln V is −0.05 eV and its dE/dP is 1.8 meV per GPa.", "A slope of under 1 eV in the volume is within the method's error, so even its sign is unsure.", "The remaining notes are on the crystal's structure and ground state.", "Its volume ends 6% smaller than in the measured structure from which it began. The calculation leaves out thermal and zero-point expansion."]}, "run_times": {"this_property": ["r²SCAN+rVV10 relaxation in a fixed cell, 9 runs (49 atoms, 120 k-points): from 38 s (3 steps) to 1.8 min (9 steps) on 16 vCPUs (AMD EPYC), summing to 10 min.", "r²SCAN+rVV10 single point with band energies, 3 runs (49 atoms, 30 k-points, bands at 43 k-points): 19 to 20 s each on 16 vCPUs (AMD EPYC), summing to 58 s.", "Together these used 2.9 vCPU-hours."]}}